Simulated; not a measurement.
{"material": "amorphous In₆₄Ga₃₆ oxide", "nominal_atomic_percent": {"Ga": 14.4, "In": 25.6, "O": 60.0}, "how_its_cells_were_made": "The learned potential PET-MAD-S 1.6 cooled 6 melts of about 100 atoms (starting temperature 3200 to 3600 K) at 71 to 240 K/ps, with its pressure corrected to DFT's, to 45% of their starting temperature, and then to 300 K in a few ps. VASP, in r²SCAN+rVV10 without spin, then relaxed each glass's atoms and volume at 0 K. Springs kept the hot anions from pairing. So fast a quench leaves more disorder than a real glass has, and the composition may really crystallise or unmix.", "cell": "Number 3 of 6. One cell's values scatter about the glass's.", "atoms_in_the_cell": {"Ga": 14, "In": 26, "O": 60}, "structure": {"method": "A learned potential's quench, last relaxed in r²SCAN+rVV10 by our DFT code.", "cubic_cell_side_angstrom": 10.865, "positions_angstrom": {"Ga": [[3.28, 1.8, 10.31], [10.25, 10.13, 7.29], [10.22, 10.4, 4.47], [0.63, 7.79, 1.08], [1.45, 7.6, 8.74], [7.13, 9.97, 7.63], [3.54, 8.84, 0.04], [0.55, 4.99, 3.0], [5.31, 3.06, 4.79], [4.02, 4.55, 7.49], [2.37, 4.38, 5.32], [8.66, 4.83, 0.94], [9.19, 7.28, 3.2], [6.39, 9.55, 10.42]], "In": [[8.79, 9.89, 1.77], [7.56, 1.83, 10.48], [6.08, 3.75, 1.9], [2.63, 10.53, 8.11], [2.46, 1.11, 4.96], [5.55, 6.3, 4.79], [8.46, 4.45, 4.49], [4.42, 7.96, 7.55], [4.89, 0.67, 2.04], [5.44, 1.5, 7.47], [8.62, 2.02, 7.43], [0.59, 7.22, 5.93], [6.47, 4.88, 9.09], [0.88, 2.45, 7.91], [6.38, 6.95, 1.46], [1.46, 4.78, 10.85], [10.16, 2.1, 2.39], [3.33, 6.92, 2.62], [2.73, 3.13, 2.11], [9.75, 4.83, 8.56], [4.91, 9.67, 4.82], [7.41, 0.94, 4.68], [1.71, 10.4, 2.26], [9.04, 7.58, 9.64], [0.22, 10.67, 10.2], [8.04, 7.15, 6.54]], "O": [[9.47, 6.75, 5.02], [6.33, 10.66, 6.16], [10.04, 9.01, 3.21], [4.85, 6.02, 8.2], [7.21, 0.8, 8.52], [7.64, 8.19, 2.62], [8.91, 0.62, 3.29], [10.06, 0.75, 8.5], [10.19, 3.76, 3.79], [5.17, 3.42, 8.33], [6.16, 10.71, 3.44], [4.33, 4.63, 5.49], [4.56, 2.73, 3.03], [1.86, 9.57, 0.33], [6.77, 5.06, 0.33], [0.51, 3.86, 9.35], [10.04, 3.46, 6.94], [8.69, 8.95, 7.75], [2.34, 3.94, 7.1], [2.95, 1.17, 1.24], [4.19, 0.84, 9.0], [5.31, 5.63, 2.78], [6.97, 2.44, 6.15], [3.17, 8.62, 9.12], [3.2, 3.57, 10.86], [5.9, 9.17, 8.69], [9.2, 0.31, 5.95], [7.74, 10.69, 0.18], [10.6, 0.38, 1.23], [1.5, 0.86, 6.74], [7.15, 5.38, 5.7], [1.43, 6.85, 10.49], [7.99, 6.14, 8.36], [2.08, 3.04, 4.15], [10.6, 6.83, 8.05], [0.63, 3.52, 1.58], [4.33, 1.81, 5.72], [10.58, 6.47, 2.18], [3.42, 10.69, 3.57], [0.11, 9.25, 5.8], [3.7, 9.68, 6.54], [0.72, 0.63, 3.77], [4.21, 7.76, 4.25], [2.27, 5.26, 2.09], [0.71, 9.4, 8.52], [8.17, 5.56, 2.6], [6.93, 3.12, 3.76], [1.75, 8.26, 2.49], [5.77, 2.09, 0.65], [8.07, 3.38, 9.1], [10.09, 8.73, 0.21], [1.69, 1.19, 9.5], [1.36, 5.74, 4.62], [2.31, 7.06, 7.16], [6.13, 7.92, 6.11], [9.62, 5.69, 10.56], [4.91, 10.01, 0.52], [8.56, 2.99, 1.17], [4.35, 7.4, 0.86], [7.25, 7.94, 10.7]]}}, "density": {"method": "The volume that VASP's r²SCAN+rVV10 gave after the learned potential's quench.", "known_error": "It was 4% from the measured density (root mean square) in 45 oxide glasses and dense films.", "g_per_cm3": 6.37}, "thermal_conductivity": {"method": "Calculated by the harmonic theory of Allen and Feldman, in r²SCAN+rVV10 without spin, by our plane-wave PAW DFT code. That relaxed the cell's atoms again at its volume, to 0.003 eV/Å, and found its force constants by perturbation theory, at 500 eV and Γ. They were interpolated to 4×4×4 wavevectors, with the long-ranged forces of the Born charges. A mode's diffusivity sums its couplings to the others by the heat flux, and we gave that sum's delta function a Gaussian's standard deviation of 1 meV, which is four spacings of the lower half of the modes. The modes have Bose–Einstein statistics, and the structure is frozen at every temperature. Anharmonicity, the long free paths of sound waves, any electrons' heat and a film's interfaces are left out.", "known_error": "It usually reads low, and it failed its check on films. For about 55 bulk oxide glasses at room temperature, it gave a median 0.8 of the measured value, and 0.65 to 1.1 for eight in ten. About a quarter of those were measured as diffusivities, which we multiplied by our own heat capacities. For 19 oxide and nitride films the median was 0.8 too, but that range was 0.5 to 1.6, and it predicted the changes between one laboratory's films no better than assuming none. In–Zn and In–Ga–Zn oxides read 0.45 to 0.75, and no oxide of Hf or Zr could be checked. Other temperatures are nearly unchecked, and the cold values can be much lower still, as Si₃N₄'s was at 100 K.", "at_300_k_w_per_m_k": 0.779, "along_x_y_and_z_at_300_k_w_per_m_k": [0.739, 0.808, 0.79], "by_temperature_w_per_m_k": {"100 K": 0.434, "150 K": 0.57, "200 K": 0.666, "250 K": 0.732, "300 K": 0.779, "400 K": 0.835, "500 K": 0.866, "600 K": 0.884}}, "dielectric_response": {"method": "Perturbation theory in r²SCAN+rVV10 by our DFT code, on a shifted 2×2×2 mesh, with the ions' part from the harmonic modes at Γ. One soft mode can dominate that part in a cell.", "known_error": "These weren't themselves checked against measurements. In 356 oxide cells both constants were a median 2% above those of a method in VASP, whose static constant erred by about 25% against measured oxides. That one was 1.6 to 1.8 times too high for five of nine films with much La or Zr, and only 0.4 to 0.6 of the four highest measured constants, those of Nb₂O₅, SrTa₂O₆, LaLuO₃ and a bismuth borate.", "electronic_dielectric_constant": 4.17, "static_dielectric_constant": 12.8, "mean_born_charges_e": {"Ga": 2.94, "In": 3.25, "O": -2.09}}, "notes_on_the_results": {"remarks": ["1 of the 6 melts showed Bragg peaks at first, and ended amorphous only when cooled again, faster."]}, "run_times": ["r²SCAN+rVV10 relaxation, perturbation theory with a field and Allen–Feldman sums in our DFT code (100 atoms): 665 s on 16 vCPUs (AMD EPYC)."]}